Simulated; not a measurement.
{"material": "monolayer WSSe (S side down) on Tl(0001)", "family": "contacts to monolayer semiconductors", "design": {"channel": "S-down-WSSe", "contact": "Tl", "face": null}, "system": "monolayer WSSe (S side down) on Tl(0001)", "channel": "WSSe (S side down)", "contact": "Tl", "contact_structure": "hcp", "contact_face": "(0001)", "method": "One unstrained sheet on a slab of the contact, relaxed in r²SCAN+rVV10 by our DFT code, with 0.1 eV of Gaussian smearing, from a structure that the learned potential PET-MAD had chosen and relaxed. The free sheet's HSE06 band edges, with spin–orbit shifts from r²SCAN in VASP, are placed by the electrostatic potential at the sheet's innermost atoms. The values are the cells' weighted mean.", "check_against_measurements": {"summary": "Against published spectra of 18 monolayers on clean conductors (such as those of Bruix et al.), hole barriers were 0.20 eV off (root mean square, and 0.64 at worst), and the change from one channel to another 0.13 eV off, while three monolayer transistors' electron barriers (Xing et al. and Liu et al.) were 0.16 to 0.63 eV under the calculated ones. The change from one contact to another is much less sure: in those spectra it was 0.23 eV off, no better than predicting no change (0.20), and in devices, mostly of thicker flakes that were calculated as one sheet, it was 0.34 eV off against 0.42, a gain that rests on one laboratory's series, with only 5 of 14 large calculated changes measured at half their size or more. One more measured contact gave no result, as its relaxation didn't settle. A later comparison, with one spectrum each of MoSSe, WSSe, PtTe₂, phosphorene, arsenene and PbI₂ (such as that of Sakano et al.), was worse: their hole barriers were 0.38 eV off (0.73 for phosphorene), and a change of channel 0.41 eV, against 0.73 for predicting none. Beyond those, only the dichalcogenides of Mo and W, PtSe₂, InSe and GaSe were compared. The other properties, the metallic compounds and most of the other contacts weren't.", "properties": {"electron barrier": {"bar": "missed, with an error of 0.23 eV in a change of contact in spectra, against 0.20 for predicting no change, though it met the bar in devices and, over all the spectra, for a change of channel", "least_change_taken_as_resolved": "0.45 eV"}, "hole barrier": {"bar": "missed, with an error of 0.23 eV in a change of contact in spectra, against 0.20 for predicting no change, though it met the bar in devices and, over all the spectra, for a change of channel", "least_change_taken_as_resolved": "0.45 eV"}}, "failed": {"a barrier's change between two contacts, against spectra": "an error in a change of 0.23 eV, against a bar of 0.40 and 0.20 for predicting no change, though it beat that against devices"}}, "limits": "This is an ideal, clean and static contact to an undoped sheet, unlike a metal that is evaporated straight onto one. The free sheet's edges are moved rigidly, which leaves out the contact's screening of the gap and the mixing of their states. Barriers read from transistors can be far lower. Only pure Fe, Co and Ni have spin, and no charge density wave is looked for, though a contact's free top layer can relax into one. The sheet can shift one thin slab's work function by up to about 0.3 eV.", "notes": ["its edges are moved with the potential at its middle, so once carriers enter a band that lies on one side, the barriers can be off by about 0.3 eV"], "definitions": "The electron barrier is the sheet's conduction edge less the Fermi level, and the hole barrier the Fermi level less its valence edge. The spacing is between the two facing planes of atoms. The work of separation parts the two without letting either relax.", "free_sheet": {"structure": "Janus 2H", "lattice_A": [3.233, 3.233], "ionisation_energy_eV": 5.964, "electron_affinity_eV": 4.034}, "values": {"electron_barrier_eV": 0.208, "hole_barrier_eV": 1.722, "work_function_of_slab_underside_eV": 3.544, "vacuum_level_change_on_adding_sheet_eV": 0.031, "rigid_work_of_separation_J_per_m2": 0.451, "spacing_between_outer_planes_A": 3.145}, "cells": [{"contact_thickness": "4 planes", "contact_strains": [0.0043, 0.0043], "area_A2": 171.99, "weight": 0.5, "values": {"electron_barrier_eV": 0.228, "hole_barrier_eV": 1.702, "work_function_of_slab_underside_eV": 3.622, "vacuum_level_change_on_adding_sheet_eV": -0.03, "rigid_work_of_separation_J_per_m2": 0.442, "spacing_between_outer_planes_A": 3.179}, "largest_force_eV_per_A": 0.032, "structure_from_learned_potential": {"cell_A": [[-1.616, -13.999, 0.0], [11.315, -8.4, 0.0], [0.0, 0.0, 28.699]], "symbols": ["W", "S", "Se", "W", "S", "Se", "W", "S", "Se", "W", "S", "Se", "W", "S", "Se", "W", "S", "Se", "W", "S", "Se", "W", "S", "Se", "W", "S", "Se", "W", "S", "Se", "W", "S", "Se", "W", "S", "Se", "W", "S", "Se", "W", "S", "Se", "W", "S", "Se", "W", "S", "Se", "W", "S", "Se", "W", "S", "Se", "W", "S", "Se", "Tl", "Tl", "Tl", "Tl", "Tl", "Tl", "Tl", "Tl", "Tl", "Tl", "Tl", "Tl", "Tl", "Tl", "Tl", "Tl", "Tl", "Tl", "Tl", "Tl", "Tl", "Tl", "Tl", "Tl", "Tl", "Tl", "Tl", "Tl", "Tl", "Tl", "Tl", "Tl", "Tl", "Tl", "Tl", "Tl", "Tl", "Tl", "Tl", "Tl", "Tl", "Tl", "Tl", "Tl", "Tl", "Tl", "Tl", "Tl", "Tl", "Tl", "Tl", "Tl", "Tl", "Tl", "Tl", "Tl", "Tl", "Tl", "Tl", "Tl", "Tl", "Tl", "Tl", "Tl"], "positions_A": [[12.246, -35.85, 19.997], [12.249, -33.984, 18.469], [12.249, -33.984, 21.697], [10.632, -33.051, 19.996], [10.63, -31.185, 18.472], [10.63, -31.184, 21.697], [9.012, -30.25, 19.997], [9.015, -28.382, 18.472], [9.015, -28.384, 21.697], [17.098, -38.653, 19.998], [17.098, -36.788, 18.472], [17.098, -36.787, 21.697], [15.482, -35.851, 19.997], [15.486, -33.985, 18.472], [15.482, -33.984, 21.697], [13.865, -33.05, 19.997], [13.864, -31.186, 18.468], [13.864, -31.186, 21.698], [12.248, -30.253, 19.997], [12.249, -28.386, 18.474], [12.249, -28.385, 21.696], [10.631, -27.449, 19.997], [10.633, -25.584, 18.47], [10.634, -25.584, 21.697], [9.015, -24.653, 19.999], [9.014, -22.787, 18.475], [9.016, -22.786, 21.699], [18.713, -35.85, 19.998], [18.716, -33.984, 18.468], [18.714, -33.985, 21.698], [17.099, -33.05, 19.998], [17.097, -31.183, 18.472], [17.096, -31.184, 21.699], [15.478, -30.251, 19.998], [15.481, -28.386, 18.469], [15.48, -28.385, 21.697], [13.865, -27.45, 19.996], [13.867, -25.585, 18.467], [13.865, -25.584, 21.696], [12.248, -24.65, 19.997], [12.248, -22.784, 18.468], [12.249, -22.786, 21.698], [10.632, -21.853, 19.998], [10.633, -19.987, 18.471], [10.632, -19.986, 21.698], [9.016, -19.05, 19.999], [9.016, -17.187, 18.467], [9.015, -17.185, 21.698], [18.712, -30.251, 20.0], [18.716, -28.385, 18.476], [18.714, -28.384, 21.698], [17.096, -27.452, 19.997], [17.098, -25.588, 18.469], [17.097, -25.585, 21.696], [15.481, -24.652, 19.995], [15.481, -22.784, 18.473], [15.481, -22.785, 21.696], [7.234, -16.812, 15.435], [4.405, -14.688, 15.318], [1.609, -12.582, 15.423], [-1.22, -10.524, 15.402], [7.646, -13.327, 15.397], [4.854, -11.212, 15.374], [1.965, -9.09, 15.396], [-0.844, -6.975, 15.375], [8.041, -9.773, 15.404], [5.21, -7.713, 15.435], [2.401, -5.622, 15.316], [-0.411, -3.496, 15.43], [8.495, -6.282, 15.346], [5.624, -4.212, 15.479], [2.81, -2.087, 15.47], [-0.054, -0.024, 15.344], [6.466, -14.932, 12.494], [3.637, -12.833, 12.494], [0.808, -10.733, 12.494], [9.295, -17.032, 12.494], [6.87, -11.433, 12.494], [4.041, -9.333, 12.494], [1.212, -7.233, 12.494], [9.699, -13.533, 12.494], [7.274, -7.933, 12.494], [4.445, -5.833, 12.494], [1.616, -3.733, 12.494], [10.103, -10.033, 12.494], [6.062, -18.432, 12.494], [3.233, -16.332, 12.494], [0.404, -14.233, 12.494], [8.891, -20.532, 12.494], [7.274, -16.799, 9.783], [4.445, -14.699, 9.783], [1.616, -12.599, 9.783], [-1.212, -10.499, 9.783], [7.678, -13.299, 9.783], [4.85, -11.199, 9.783], [2.021, -9.1, 9.783], [-0.808, -7.0, 9.783], [8.082, -9.8, 9.783], [5.254, -7.7, 9.783], [2.425, -5.6, 9.783], [-0.404, -3.5, 9.783], [8.487, -6.3, 9.783], [5.658, -4.2, 9.783], [2.829, -2.1, 9.783], [0.0, 0.0, 9.783], [6.466, -14.932, 7.0], [3.637, -12.833, 7.0], [0.808, -10.733, 7.0], [9.295, -17.032, 7.0], [6.87, -11.433, 7.0], [4.041, -9.333, 7.0], [1.212, -7.233, 7.0], [9.699, -13.533, 7.0], [7.274, -7.933, 7.0], [4.445, -5.833, 7.0], [1.616, -3.733, 7.0], [10.103, -10.033, 7.0], [6.062, -18.432, 7.0], [3.233, -16.332, 7.0], [0.404, -14.233, 7.0], [8.891, -20.532, 7.0]]}, "structure_after_dft": {"cell_A": [[-1.616, -13.999, 0.0], [11.315, -8.4, 0.0], [0.0, 0.0, 28.699]], "symbols": ["W", "S", "Se", "W", "S", "Se", "W", "S", "Se", "W", "S", "Se", "W", "S", "Se", "W", "S", "Se", "W", "S", "Se", "W", "S", "Se", "W", "S", "Se", "W", "S", "Se", "W", "S", "Se", "W", "S", "Se", "W", "S", "Se", "W", "S", "Se", "W", "S", "Se", "W", "S", "Se", "W", "S", "Se", "W", "S", "Se", "W", "S", "Se", "Tl", "Tl", "Tl", "Tl", "Tl", "Tl", "Tl", "Tl", "Tl", "Tl", "Tl", "Tl", "Tl", "Tl", "Tl", "Tl", "Tl", "Tl", "Tl", "Tl", "Tl", "Tl", "Tl", "Tl", "Tl", "Tl", "Tl", "Tl", "Tl", "Tl", "Tl", "Tl", "Tl", "Tl", "Tl", "Tl", "Tl", "Tl", "Tl", "Tl", "Tl", "Tl", "Tl", "Tl", "Tl", "Tl", "Tl", "Tl", "Tl", "Tl", "Tl", "Tl", "Tl", "Tl", "Tl", "Tl", "Tl", "Tl", "Tl", "Tl", "Tl", "Tl", "Tl", "Tl"], "positions_A": [[12.247, -35.847, 19.959], [12.252, -33.981, 18.423], [12.251, -33.982, 21.661], [10.634, -33.05, 19.959], [10.631, -31.182, 18.427], [10.632, -31.183, 21.661], [9.016, -30.249, 19.96], [9.017, -28.379, 18.428], [9.017, -28.382, 21.66], [17.1, -38.65, 19.96], [17.1, -36.785, 18.428], [17.101, -36.784, 21.661], [15.485, -35.849, 19.961], [15.486, -33.983, 18.429], [15.483, -33.982, 21.661], [13.866, -33.049, 19.96], [13.866, -31.184, 18.424], [13.868, -31.183, 21.66], [12.25, -30.252, 19.961], [12.252, -28.386, 18.435], [12.251, -28.383, 21.66], [10.633, -27.448, 19.96], [10.635, -25.583, 18.424], [10.635, -25.582, 21.66], [9.016, -24.652, 19.959], [9.014, -22.786, 18.432], [9.017, -22.784, 21.66], [18.715, -35.847, 19.959], [18.715, -33.982, 18.421], [18.716, -33.982, 21.661], [17.101, -33.049, 19.96], [17.098, -31.181, 18.426], [17.098, -31.182, 21.661], [15.483, -30.248, 19.96], [15.484, -28.383, 18.42], [15.483, -28.383, 21.66], [13.87, -27.448, 19.958], [13.867, -25.583, 18.42], [13.866, -25.582, 21.659], [12.251, -24.65, 19.958], [12.25, -22.782, 18.422], [12.25, -22.784, 21.66], [10.634, -21.85, 19.959], [10.636, -19.985, 18.424], [10.634, -19.984, 21.66], [9.02, -19.049, 19.96], [9.018, -17.184, 18.422], [9.017, -17.183, 21.66], [18.715, -30.249, 19.961], [18.719, -28.381, 18.433], [18.716, -28.381, 21.66], [17.098, -27.448, 19.958], [17.099, -25.583, 18.421], [17.1, -25.583, 21.66], [15.483, -24.652, 19.958], [15.482, -22.781, 18.435], [15.482, -22.783, 21.66], [7.248, -16.815, 15.269], [4.433, -14.707, 15.196], [1.588, -12.609, 15.27], [-1.234, -10.484, 15.242], [7.646, -13.288, 15.256], [4.825, -11.203, 15.235], [2.014, -9.105, 15.257], [-0.838, -7.005, 15.236], [8.075, -9.792, 15.246], [5.216, -7.693, 15.268], [2.389, -5.592, 15.197], [-0.429, -3.508, 15.27], [8.458, -6.316, 15.216], [5.635, -4.2, 15.298], [2.813, -2.101, 15.274], [-0.009, 0.007, 15.217], [6.466, -14.932, 12.495], [3.637, -12.833, 12.495], [0.808, -10.733, 12.495], [9.295, -17.032, 12.495], [6.87, -11.433, 12.495], [4.041, -9.333, 12.495], [1.212, -7.233, 12.495], [9.699, -13.533, 12.495], [7.274, -7.933, 12.495], [4.445, -5.833, 12.495], [1.616, -3.733, 12.495], [10.103, -10.033, 12.495], [6.062, -18.432, 12.495], [3.233, -16.332, 12.495], [0.404, -14.233, 12.495], [8.891, -20.532, 12.495], [7.274, -16.799, 9.898], [4.445, -14.699, 9.898], [1.616, -12.599, 9.898], [-1.212, -10.499, 9.898], [7.678, -13.299, 9.898], [4.85, -11.199, 9.898], [2.021, -9.1, 9.898], [-0.808, -7.0, 9.898], [8.082, -9.8, 9.898], [5.254, -7.7, 9.898], [2.425, -5.6, 9.898], [-0.404, -3.5, 9.898], [8.487, -6.3, 9.898], [5.658, -4.2, 9.898], [2.829, -2.1, 9.898], [0.0, 0.0, 9.898], [6.466, -14.932, 7.188], [3.637, -12.833, 7.188], [0.808, -10.733, 7.188], [9.295, -17.032, 7.188], [6.87, -11.433, 7.188], [4.041, -9.333, 7.188], [1.212, -7.233, 7.188], [9.699, -13.533, 7.188], [7.274, -7.933, 7.188], [4.445, -5.833, 7.188], [1.616, -3.733, 7.188], [10.103, -10.033, 7.188], [6.062, -18.432, 7.188], [3.233, -16.332, 7.188], [0.404, -14.233, 7.188], [8.891, -20.532, 7.188]]}}, {"contact_thickness": "5 planes", "contact_strains": [0.0043, 0.0043], "area_A2": 171.99, "weight": 0.5, "values": {"electron_barrier_eV": 0.189, "hole_barrier_eV": 1.741, "work_function_of_slab_underside_eV": 3.467, "vacuum_level_change_on_adding_sheet_eV": 0.091, "rigid_work_of_separation_J_per_m2": 0.461, "spacing_between_outer_planes_A": 3.111}, "largest_force_eV_per_A": 0.009, "structure_from_learned_potential": {"cell_A": [[-1.616, -13.999, 0.0], [11.315, -8.4, 0.0], [0.0, 0.0, 31.476]], "symbols": ["W", "S", "Se", "W", "S", "Se", "W", "S", "Se", "W", "S", "Se", "W", "S", "Se", "W", "S", "Se", "W", "S", "Se", "W", "S", "Se", "W", "S", "Se", "W", "S", "Se", "W", "S", "Se", "W", "S", "Se", "W", "S", "Se", "W", "S", "Se", "W", "S", "Se", "W", "S", "Se", "W", "S", "Se", "W", "S", "Se", "W", "S", "Se", "Tl", "Tl", "Tl", "Tl", "Tl", "Tl", "Tl", "Tl", "Tl", "Tl", "Tl", "Tl", "Tl", "Tl", "Tl", "Tl", "Tl", "Tl", "Tl", "Tl", "Tl", "Tl", "Tl", "Tl", "Tl", "Tl", "Tl", "Tl", "Tl", "Tl", "Tl", "Tl", "Tl", "Tl", "Tl", "Tl", "Tl", "Tl", "Tl", "Tl", "Tl", "Tl", "Tl", "Tl", "Tl", "Tl", "Tl", "Tl", "Tl", "Tl", "Tl", "Tl", "Tl", "Tl", "Tl", "Tl", "Tl", "Tl", "Tl", "Tl", "Tl", "Tl", "Tl", "Tl", "Tl", "Tl", "Tl", "Tl", "Tl", "Tl", "Tl", "Tl", "Tl", "Tl", "Tl", "Tl", "Tl", "Tl", "Tl", "Tl"], "positions_A": [[12.245, -35.849, 22.775], [12.247, -33.984, 21.246], [12.248, -33.984, 24.474], [10.63, -33.05, 22.774], [10.629, -31.184, 21.249], [10.629, -31.183, 24.474], [9.011, -30.25, 22.774], [9.014, -28.382, 21.248], [9.014, -28.384, 24.474], [17.096, -38.653, 22.775], [17.097, -36.787, 21.248], [17.097, -36.786, 24.474], [15.481, -35.85, 22.774], [15.484, -33.984, 21.249], [15.48, -33.984, 24.474], [13.863, -33.05, 22.774], [13.864, -31.185, 21.245], [13.863, -31.185, 24.475], [12.247, -30.252, 22.774], [12.248, -28.385, 21.251], [12.247, -28.384, 24.474], [10.63, -27.448, 22.774], [10.632, -25.583, 21.248], [10.632, -25.584, 24.475], [9.013, -24.652, 22.776], [9.013, -22.786, 21.252], [9.014, -22.785, 24.476], [18.712, -35.849, 22.774], [18.715, -33.984, 21.245], [18.713, -33.984, 24.475], [17.098, -33.05, 22.775], [17.096, -31.183, 21.25], [17.094, -31.184, 24.476], [15.477, -30.251, 22.776], [15.479, -28.385, 21.247], [15.479, -28.385, 24.475], [13.863, -27.45, 22.774], [13.865, -25.584, 21.246], [13.864, -25.584, 24.474], [12.247, -24.649, 22.776], [12.247, -22.784, 21.246], [12.247, -22.785, 24.476], [10.63, -21.852, 22.776], [10.632, -19.986, 21.249], [10.631, -19.985, 24.475], [9.014, -19.049, 22.776], [9.014, -17.187, 21.244], [9.014, -17.184, 24.475], [18.711, -30.251, 22.777], [18.714, -28.384, 21.253], [18.713, -28.383, 24.476], [17.094, -27.451, 22.775], [17.096, -25.588, 21.247], [17.096, -25.585, 24.474], [15.48, -24.651, 22.773], [15.48, -22.784, 21.25], [15.48, -22.784, 24.474], [7.22, -16.809, 18.223], [4.391, -14.686, 18.102], [1.602, -12.572, 18.213], [-1.227, -10.526, 18.195], [7.634, -13.327, 18.183], [4.85, -11.211, 18.161], [1.946, -9.084, 18.18], [-0.859, -6.966, 18.161], [8.025, -9.763, 18.194], [5.196, -7.716, 18.222], [2.393, -5.622, 18.101], [-0.421, -3.494, 18.221], [8.489, -6.273, 18.13], [5.609, -4.214, 18.271], [2.798, -2.077, 18.265], [-0.073, -0.029, 18.129], [6.466, -14.932, 15.275], [3.637, -12.833, 15.275], [0.808, -10.733, 15.275], [9.295, -17.032, 15.275], [6.87, -11.433, 15.275], [4.041, -9.333, 15.275], [1.212, -7.233, 15.275], [9.699, -13.533, 15.275], [7.274, -7.933, 15.275], [4.445, -5.833, 15.275], [1.616, -3.733, 15.275], [10.103, -10.033, 15.275], [6.062, -18.432, 15.275], [3.233, -16.332, 15.275], [0.404, -14.233, 15.275], [8.891, -20.532, 15.275], [7.274, -16.799, 12.532], [4.445, -14.699, 12.532], [1.616, -12.599, 12.532], [-1.212, -10.499, 12.532], [7.678, -13.299, 12.532], [4.85, -11.199, 12.532], [2.021, -9.1, 12.532], [-0.808, -7.0, 12.532], [8.082, -9.8, 12.532], [5.254, -7.7, 12.532], [2.425, -5.6, 12.532], [-0.404, -3.5, 12.532], [8.487, -6.3, 12.532], [5.658, -4.2, 12.532], [2.829, -2.1, 12.532], [0.0, 0.0, 12.532], [6.466, -14.932, 9.8], [3.637, -12.833, 9.8], [0.808, -10.733, 9.8], [9.295, -17.032, 9.8], [6.87, -11.433, 9.8], [4.041, -9.333, 9.8], [1.212, -7.233, 9.8], [9.699, -13.533, 9.8], [7.274, -7.933, 9.8], [4.445, -5.833, 9.8], [1.616, -3.733, 9.8], [10.103, -10.033, 9.8], [6.062, -18.432, 9.8], [3.233, -16.332, 9.8], [0.404, -14.233, 9.8], [8.891, -20.532, 9.8], [7.274, -16.799, 7.0], [4.445, -14.699, 7.0], [1.616, -12.599, 7.0], [-1.212, -10.499, 7.0], [7.678, -13.299, 7.0], [4.85, -11.199, 7.0], [2.021, -9.1, 7.0], [-0.808, -7.0, 7.0], [8.082, -9.8, 7.0], [5.254, -7.7, 7.0], [2.425, -5.6, 7.0], [-0.404, -3.5, 7.0], [8.487, -6.3, 7.0], [5.658, -4.2, 7.0], [2.829, -2.1, 7.0], [0.0, 0.0, 7.0]]}, "structure_after_dft": {"cell_A": [[-1.616, -13.999, 0.0], [11.315, -8.4, 0.0], [0.0, 0.0, 31.476]], "symbols": ["W", "S", "Se", "W", "S", "Se", "W", "S", "Se", "W", "S", "Se", "W", "S", "Se", "W", "S", "Se", "W", "S", "Se", "W", "S", "Se", "W", "S", "Se", "W", "S", "Se", "W", "S", "Se", "W", "S", "Se", "W", "S", "Se", "W", "S", "Se", "W", "S", "Se", "W", "S", "Se", "W", "S", "Se", "W", "S", "Se", "W", "S", "Se", "Tl", "Tl", "Tl", "Tl", "Tl", "Tl", "Tl", "Tl", "Tl", "Tl", "Tl", "Tl", "Tl", "Tl", "Tl", "Tl", "Tl", "Tl", "Tl", "Tl", "Tl", "Tl", "Tl", "Tl", "Tl", "Tl", "Tl", "Tl", "Tl", "Tl", "Tl", "Tl", "Tl", "Tl", "Tl", "Tl", "Tl", "Tl", "Tl", "Tl", "Tl", "Tl", "Tl", "Tl", "Tl", "Tl", "Tl", "Tl", "Tl", "Tl", "Tl", "Tl", "Tl", "Tl", "Tl", "Tl", "Tl", "Tl", "Tl", "Tl", "Tl", "Tl", "Tl", "Tl", "Tl", "Tl", "Tl", "Tl", "Tl", "Tl", "Tl", "Tl", "Tl", "Tl", "Tl", "Tl", "Tl", "Tl", "Tl", "Tl"], "positions_A": [[12.247, -35.845, 22.642], [12.251, -33.979, 21.104], [12.251, -33.979, 24.343], [10.634, -33.048, 22.64], [10.631, -31.18, 21.108], [10.632, -31.181, 24.343], [9.015, -30.247, 22.641], [9.018, -28.377, 21.11], [9.016, -28.38, 24.343], [17.1, -38.65, 22.641], [17.098, -36.783, 21.109], [17.101, -36.782, 24.344], [15.485, -35.847, 22.643], [15.487, -33.983, 21.111], [15.485, -33.98, 24.343], [13.867, -33.047, 22.641], [13.865, -31.182, 21.104], [13.867, -31.182, 24.344], [12.25, -30.251, 22.642], [12.251, -28.383, 21.118], [12.251, -28.382, 24.344], [10.634, -27.446, 22.643], [10.636, -25.581, 21.106], [10.635, -25.58, 24.344], [9.017, -24.651, 22.64], [9.014, -22.783, 21.114], [9.017, -22.783, 24.344], [18.715, -35.845, 22.64], [18.716, -33.981, 21.1], [18.716, -33.981, 24.343], [17.102, -33.047, 22.64], [17.099, -31.178, 21.108], [17.098, -31.18, 24.344], [15.481, -30.247, 22.641], [15.483, -28.38, 21.103], [15.483, -28.381, 24.343], [13.869, -27.446, 22.641], [13.868, -25.581, 21.104], [13.866, -25.581, 24.343], [12.251, -24.647, 22.64], [12.25, -22.78, 21.104], [12.25, -22.782, 24.344], [10.634, -21.849, 22.641], [10.636, -19.984, 21.107], [10.635, -19.982, 24.343], [9.02, -19.046, 22.642], [9.018, -17.182, 21.103], [9.017, -17.181, 24.344], [18.715, -30.248, 22.643], [18.719, -28.38, 21.116], [18.717, -28.379, 24.344], [17.098, -27.447, 22.641], [17.098, -25.582, 21.104], [17.1, -25.581, 24.343], [15.483, -24.65, 22.641], [15.482, -22.779, 21.118], [15.482, -22.781, 24.344], [7.273, -16.806, 18.021], [4.452, -14.696, 17.953], [1.613, -12.597, 18.012], [-1.215, -10.503, 18.007], [7.668, -13.291, 17.999], [4.849, -11.21, 17.991], [2.021, -9.098, 18.0], [-0.807, -6.999, 17.993], [8.091, -9.792, 18.007], [5.238, -7.696, 18.018], [2.417, -5.596, 17.952], [-0.404, -3.512, 18.014], [8.479, -6.309, 17.964], [5.655, -4.197, 18.027], [2.832, -2.092, 18.025], [-0.01, 0.003, 17.974], [6.466, -14.932, 15.271], [3.637, -12.833, 15.271], [0.808, -10.733, 15.271], [9.295, -17.032, 15.271], [6.87, -11.433, 15.271], [4.041, -9.333, 15.271], [1.212, -7.233, 15.271], [9.699, -13.533, 15.271], [7.274, -7.933, 15.271], [4.445, -5.833, 15.271], [1.616, -3.733, 15.271], [10.103, -10.033, 15.271], [6.062, -18.432, 15.271], [3.233, -16.332, 15.271], [0.404, -14.233, 15.271], [8.891, -20.532, 15.271], [7.274, -16.799, 12.645], [4.445, -14.699, 12.645], [1.616, -12.599, 12.645], [-1.212, -10.499, 12.645], [7.678, -13.299, 12.645], [4.85, -11.199, 12.645], [2.021, -9.1, 12.645], [-0.808, -7.0, 12.645], [8.082, -9.8, 12.645], [5.254, -7.7, 12.645], [2.425, -5.6, 12.645], [-0.404, -3.5, 12.645], [8.487, -6.3, 12.645], [5.658, -4.2, 12.645], [2.829, -2.1, 12.645], [0.0, 0.0, 12.645], [6.466, -14.932, 10.036], [3.637, -12.833, 10.036], [0.808, -10.733, 10.036], [9.295, -17.032, 10.036], [6.87, -11.433, 10.036], [4.041, -9.333, 10.036], [1.212, -7.233, 10.036], [9.699, -13.533, 10.036], [7.274, -7.933, 10.036], [4.445, -5.833, 10.036], [1.616, -3.733, 10.036], [10.103, -10.033, 10.036], [6.062, -18.432, 10.036], [3.233, -16.332, 10.036], [0.404, -14.233, 10.036], [8.891, -20.532, 10.036], [7.274, -16.799, 7.343], [4.445, -14.699, 7.343], [1.616, -12.599, 7.343], [-1.212, -10.499, 7.343], [7.678, -13.299, 7.343], [4.85, -11.199, 7.343], [2.021, -9.1, 7.343], [-0.808, -7.0, 7.343], [8.082, -9.8, 7.343], [5.254, -7.7, 7.343], [2.425, -5.6, 7.343], [-0.404, -3.5, 7.343], [8.487, -6.3, 7.343], [5.658, -4.2, 7.343], [2.829, -2.1, 7.343], [0.0, 0.0, 7.343]]}}], "notes_on_the_results": {"notes": ["the sheet is polar, so its ionisation energy and affinity are those of the side that faces the contact; on the free sheet's far side the vacuum level differs from that side's by −0.71 eV, in r²SCAN", "in the slab's own method the sheet's conduction edge lies at +0.07 eV from the Fermi level, so with 0.1 eV of smearing electrons enter that band and hold the Fermi level there; the electron barrier uses HSE06's edge with its spin–orbit shift, which lies at +0.14 eV from that one"]}, "run_times": ["starting structure from the learned potential PET-MAD, 2 runs (121 to 137 atoms): 34 to 41 s each on 16 vCPUs (Intel Xeon).", "r²SCAN+rVV10 relaxation in our DFT code, 2 runs (121 to 137 atoms): 422 to 1,106 s each on 60 vCPUs (AMD EPYC).", "r²SCAN+rVV10 single point in our DFT code, 2 runs (121 to 137 atoms): 213 to 253 s each on 60 vCPUs (AMD EPYC).", "r²SCAN+rVV10 single points on the whole and its two parts in our DFT code, 2 runs (121 to 137 atoms): 401 to 555 s each on 60 vCPUs (AMD EPYC, Intel Xeon)."]}